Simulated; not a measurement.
{"series": "The ions of VCp₂₋ₙFₙ, in the gas", "what_changes": "the number of Cp ligands that F replaces, n", "about": "These values are gathered from the members' own records, and the series may have further members that aren't given here. A pair of members is compared in the methods that have both. The methods disagree on it if two put it in opposite orders, each by more than any stated margin, and it's otherwise too close to tell if one is within that margin. Signs are counted likewise. A percentage is null where the mean size is within the margin. Agreement between methods doesn't show that they're right.", "quantities": [{"quantity": "the vertical ionisation energy, in eV", "methods_and_checks": ["Single points in PySCF, in a triple-zeta basis with diffuse functions (quadruple zeta for CCSD(T)), on ωB97X-D3(BJ) structures, with a shared spin–orbit shift and, unless the value is vertical, zero-point energy. A member may never have been made. The check that follows covers only the members that are marked as within it. On 24 measured vertical ionisation energies of transition metals' compounds (d⁰ and d¹⁰ halides and oxides, metallocenes and two carbonyls), ωB97M-V is off by a mean of 0.22 eV (2.3%), which passes the limit of 5% that was set beforehand, as do its trends."], "members": [{"member": "VCp2", "note": "It's within the check.", "ωB97M-V": 6.73, "PBE0-D3(BJ)": 6.72, "r²SCAN-D4": 6.72, "B2GP-PLYP-D3(BJ)": 6.57}, {"member": "VCpF", "ωB97M-V": 7.43, "PBE0-D3(BJ)": 7.41, "r²SCAN-D4": 7.41, "B2GP-PLYP-D3(BJ)": 7.36, "CCSD(T)": 7.47}], "agreement": {"margin": 0.05, "all methods": {"on_each_member's_sign": {"agree": 2, "disagree": 0}, "on_each_pair's_order": {"agree": 1, "disagree": 0}}, "PBE0-D3(BJ) against ωB97M-V": {"on_each_member's_sign": {"agree": 2, "disagree": 0}, "on_each_pair's_order": {"agree": 1, "disagree": 0}, "mean_difference": -0.015, "mean_absolute_difference_as_percent_of_the_mean_size": 0.2, "mean_absolute_difference_in_changes_between_members_as_percent_of_their_mean_size": 1.4}, "r²SCAN-D4 against ωB97M-V": {"on_each_member's_sign": {"agree": 2, "disagree": 0}, "on_each_pair's_order": {"agree": 1, "disagree": 0}, "mean_difference": -0.015, "mean_absolute_difference_as_percent_of_the_mean_size": 0.2, "mean_absolute_difference_in_changes_between_members_as_percent_of_their_mean_size": 1.4}, "B2GP-PLYP-D3(BJ) against ωB97M-V": {"on_each_member's_sign": {"agree": 2, "disagree": 0}, "on_each_pair's_order": {"agree": 1, "disagree": 0}, "mean_difference": -0.115, "mean_absolute_difference_as_percent_of_the_mean_size": 1.6, "mean_absolute_difference_in_changes_between_members_as_percent_of_their_mean_size": 12.9}}}, {"quantity": "the adiabatic ionisation energy, in eV", "methods_and_checks": ["Single points in PySCF, in a triple-zeta basis with diffuse functions (quadruple zeta for CCSD(T)), on ωB97X-D3(BJ) structures, with a shared spin–orbit shift and, unless the value is vertical, zero-point energy. A member may never have been made. Each ion has the lowest form that any start reached. Other isomers weren't searched for, and may lie lower. The check that follows covers only the members that are marked as within it. On 23 measured adiabatic ionisation energies of transition metals' compounds (small oxides, carbonyls, Cp compounds and three monofluorides), ωB97M-V is off by a mean of 0.22 eV (2.9%), which passes the limit of 5% that was set beforehand, as do its trends."], "members": [{"member": "VCp2", "note": "It's within the check.", "ωB97M-V": 6.7, "PBE0-D3(BJ)": 6.63, "r²SCAN-D4": 6.58, "B2GP-PLYP-D3(BJ)": 6.54}, {"member": "VCpF", "ωB97M-V": 7.27, "PBE0-D3(BJ)": 7.23, "r²SCAN-D4": 7.24, "B2GP-PLYP-D3(BJ)": 7.21, "CCSD(T)": 7.29}], "agreement": {"margin": 0.05, "all methods": {"on_each_member's_sign": {"agree": 2, "disagree": 0}, "on_each_pair's_order": {"agree": 1, "disagree": 0}}, "PBE0-D3(BJ) against ωB97M-V": {"on_each_member's_sign": {"agree": 2, "disagree": 0}, "on_each_pair's_order": {"agree": 1, "disagree": 0}, "mean_difference": -0.055, "mean_absolute_difference_as_percent_of_the_mean_size": 0.8, "mean_absolute_difference_in_changes_between_members_as_percent_of_their_mean_size": 5.3}, "r²SCAN-D4 against ωB97M-V": {"on_each_member's_sign": {"agree": 2, "disagree": 0}, "on_each_pair's_order": {"agree": 1, "disagree": 0}, "mean_difference": -0.075, "mean_absolute_difference_as_percent_of_the_mean_size": 1.1, "mean_absolute_difference_in_changes_between_members_as_percent_of_their_mean_size": 15.8}, "B2GP-PLYP-D3(BJ) against ωB97M-V": {"on_each_member's_sign": {"agree": 2, "disagree": 0}, "on_each_pair's_order": {"agree": 1, "disagree": 0}, "mean_difference": -0.11, "mean_absolute_difference_as_percent_of_the_mean_size": 1.6, "mean_absolute_difference_in_changes_between_members_as_percent_of_their_mean_size": 17.5}}}, {"quantity": "the peak of the total cross section for ionisation by electrons, in Å²", "methods_and_checks": ["The binary-encounter-Bethe (BEB) model, on PySCF's Hartree–Fock orbitals with its threshold moved to DFT's ionisation energy, or on G₀W₀'s levels from ωB97X-D3(BJ). Both have core potentials beyond Ne. On 1 measured peak cross section of a transition metal's compound, BEB on Hartree–Fock's levels is off by 0.30 Å² (2.0%), but that is too few to judge."], "members": [{"member": "VCp2", "BEB on Hartree–Fock's levels": 25.7, "BEB on G₀W₀'s levels": 29.1}, {"member": "VCpF", "BEB on Hartree–Fock's levels": 14.5, "BEB on G₀W₀'s levels": 16.7}], "agreement": {"BEB on G₀W₀'s levels against BEB on Hartree–Fock's levels": {"on_each_member's_sign": {"agree": 2, "disagree": 0}, "on_each_pair's_order": {"agree": 1, "disagree": 0}, "mean_difference": 2.8, "mean_absolute_difference_as_percent_of_the_mean_size": 13.9, "mean_absolute_difference_in_changes_between_members_as_percent_of_their_mean_size": 10.7}}}, {"quantity": "the mean static electronic polarisability, in Å³", "methods_and_checks": ["ωB97M-V without its VV10 term, in PySCF, with all electrons in x2c-TZVPPall and diffuse functions. The polarisability is the electronic part alone, from the dipole in small static fields. The check that follows covers only the members that are marked as within it. On 16 measured polarisabilities (of hydrides, halides, three metallocenes and OsO4), ωB97M-V is off by a mean of 0.31 Å³ (3.6%), which passes the limit of 6% that was set beforehand, as do its trends."], "members": [{"member": "VCp2", "ωB97M-V": 19.0}, {"member": "VCpF", "ωB97M-V": 11.7}]}]}